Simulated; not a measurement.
{"formula": "W2MoSe6", "space_group": "P3m1", "property": "refractive index and optical absorption", "method": {"name": "r²SCAN+rVV10 by independent particles, moved to HSE06's gap, without excitons, local fields, phonons or spin–orbit coupling", "program": "dft", "known_error": "In our tests on 54 crystals with direct gaps over 1.2 eV, it missed the refractive index measured below the gap by 3% on average, while Abbe numbers were about a quarter too high, and absorption near the edge was often only half the measured."}, "notes": ["Local fields would lower the index and the absorption most for light polarised perpendicular to its layers. In our tests on four layered semiconductors, that index less the one within the layers was 0.2 to 0.6 too high, so a large birefringence may be half the real one, and a small one many times too small or of the wrong sign. If p, d or f levels of W form a band edge, spin–orbit coupling mixes them, which can brighten a weak or forbidden transition, though not one that parity forbids, and can shrink the spread between polarisations.", "The onsets share the error of HSE06's gap. In our tests on 150 semiconductors to which it gave 1 to 4 eV, HSE06 missed the measured gap by 0.3 eV on average, and was up to about 1 eV too narrow in ionic ones.", "The remaining notes are on the crystal's structure and ground state.", "The gap in r²SCAN+rVV10 is typically 20 to 30% too narrow, by our tests."], "caution": "Some of these results are doubtful; see the notes after them.", "structure": {"cell": {"a": 3.301, "c": 20.304}, "sites": [["W", "1a", 0, 0, 0], ["W", "1b", "1/3", "2/3", 0.3237], ["Mo", "1a", 0, 0, 0.6469], ["Se", "1a", 0, 0, 0.2417], ["Se", "1a", 0, 0, 0.4057], ["Se", "1b", "1/3", "2/3", 0.082], ["Se", "1b", "1/3", "2/3", 0.5652], ["Se", "1b", "1/3", "2/3", 0.7286], ["Se", "1b", "1/3", "2/3", 0.918]], "relaxed_in": "r²SCAN+rVV10", "starting_structure": "a calculated one from the Alexandria database"}, "values": {"refractive_index_at_long_wavelengths": 3.44, "electronic_permittivity": 11.8, "refractive_index_at_589_nm": 4.23, "refractive_index_at_589_nm_by_polarisation": {"across c": 4.67, "along c": 3.19}, "birefringence_at_long_wavelengths": 0.72, "birefringence_at_589_nm": 1.48, "abbe_number": null, "onset_of_direct_absorption_at_1_per_μm_eV": 1.9, "onset_above_band_gap_eV": 0.41, "onset_of_direct_absorption_at_10_per_μm_eV": 2.07, "direct_absorption_at_589_nm_per_μm": 12, "efficiency_of_an_ideal_solar_cell_0.5_μm_thick_by_direct_absorption_percent": 20.1}, "ground_state": {"method": "r²SCAN+rVV10", "program": "dft", "energy_above_hull_meV_per_atom": 11, "magnetic_order": "none"}, "notes_on_the_results": {"notes": ["Every transition is moved up by 0.32 eV, which makes the least direct gap 1.65 eV, as in HSE06. The band gap in HSE06 is 1.49 eV, and without phonons nothing is absorbed between the two.", "The transition across r²SCAN+rVV10's least direct gap, at H, is weak: its Kane energy 2|p|²/m is 0.07 eV, as a mean over polarisations (0.11 across c and 0.00 along c). The first transition at that point whose mean Kane energy is 1 eV or more lies 0.30 eV higher.", "Some polarisation reaches 1 per μm at 1.89 eV, and at 2.61 eV all of them do, a spread of 0.73 eV. By axis, it is first reached at 1.89 eV across c and 2.61 eV along c.", "Up to 9 eV, the mean ε₂, smoothed, has peaks of 16 at 3.4 eV and 14 at 4.9 eV.", "Light of 589 nm lies above the direct gap, so the index there is the real part of a complex one, which we haven't tested and which can change fast with the wavelength. The mean index rises by 0.2859 from 656 to 486 nm, for an Abbe number of 11.2, which doesn't count, since the crystal absorbs at or near those wavelengths.", "Sunlight (AM1.5G) offers 29.3 mA/cm² above the band gap of 1.49 eV, of which a film 500 nm thick on a mirror, with no reflection at its front, absorbs 18.5 by direct transitions. With only the radiative loss of a perfect absorber with that gap, a film's efficiency would be 20.1%.", "Spin–orbit coupling, which is left out, narrows the least direct gap by 0.28 eV, and may move the onsets by as much.", "The remaining notes are on the crystal's structure and ground state.", "The crystal lies 11 meV per atom above another structure of this formula, one from our own calculations in space group Cmcm."]}, "run_times": {"this_property": ["HSE06 single point with band energies (9 atoms, 144 k-points, bands at 4 k-points): 75 s on 16 vCPUs (AMD EPYC).", "r²SCAN+rVV10 single point with independent-particle optics, 2 runs (9 atoms, 144 k-points): 43 s (1 k-point for the optics, 29 empty bands) and 6.5 min (52 empty bands) on 4 vCPUs (AMD EPYC).", "Together these used 49 vCPU-minutes."]}}